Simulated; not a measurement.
{"formula": "LiCa7Ge3H3", "space_group": "Pnma", "property": "electric field gradients and quadrupole couplings", "method": {"name": "r²SCAN", "program": "dft", "known_error": "In our tests on 74 crystals, 83 quadrupole couplings of various elements lay typically 10% from the measured ones, and within 25% four times in five, though small ones can be far off."}, "notes": ["The gradients are for atoms at rest. Vzz is the tensor's principal value of largest size. A coupling is the size of eQVzz/h, for the isotope's tabulated quadrupole moment Q (Stone, IAEA, INDC(NDS)-0833, 2021). A site's number counts its element's sites in the structure's order.", "Our tests had no ²H."], "caution": "Some of these results are doubtful; see the notes after them.", "values": {"sites": {"Li": {"Vzz_1e21_V_per_m2": -0.25, "asymmetry": 0.65, "Vzz_axis": "at 89° to the line to its nearest atom, an H", "isotope": "7Li", "quadrupole_coupling_size_MHz": 0.242, "highest_NQR_line_MHz": 0.129}, "Ca1": {"Vzz_1e21_V_per_m2": -2.28, "asymmetry": 0.77, "isotope": "43Ca", "quadrupole_coupling_size_MHz": 2.25, "highest_NQR_line_MHz": 0.451}, "Ca2": {"Vzz_1e21_V_per_m2": -3.56, "asymmetry": 0.64, "isotope": "43Ca", "quadrupole_coupling_size_MHz": 3.51, "highest_NQR_line_MHz": 0.72}, "Ca3": {"Vzz_1e21_V_per_m2": -2.1, "asymmetry": 0.54, "isotope": "43Ca", "quadrupole_coupling_size_MHz": 2.07, "highest_NQR_line_MHz": 0.43}, "Ca4": {"Vzz_1e21_V_per_m2": 1.58, "asymmetry": 0.28, "isotope": "43Ca", "quadrupole_coupling_size_MHz": 1.56, "highest_NQR_line_MHz": 0.331}, "Ge1": {"Vzz_1e21_V_per_m2": -2.15, "asymmetry": 0.67, "isotope": "73Ge", "quadrupole_coupling_size_MHz": 10.2, "highest_NQR_line_MHz": 1.63}, "Ge2": {"Vzz_1e21_V_per_m2": -6.81, "asymmetry": 0.88, "isotope": "73Ge", "quadrupole_coupling_size_MHz": 32.3, "highest_NQR_line_MHz": 5.03}, "H1": {"Vzz_1e21_V_per_m2": -0.029, "asymmetry": 0.96, "isotope": "2H", "quadrupole_coupling_size_MHz": 0.002, "highest_NQR_line_MHz": 0.002}, "H2": {"Vzz_1e21_V_per_m2": 0.06, "asymmetry": 0.2, "isotope": "2H", "quadrupole_coupling_size_MHz": 0.0041, "highest_NQR_line_MHz": 0.0033}, "H3": {"Vzz_1e21_V_per_m2": -0.067, "asymmetry": 0.83, "isotope": "2H", "quadrupole_coupling_size_MHz": 0.0047, "highest_NQR_line_MHz": 0.0045}}}, "structure": {"cell": {"a": 9.822, "b": 13.714, "c": 8.727}, "sites": [["Li", "4c", 0.135, 0.25, 0.2443], ["Ca", "4c", 0.3838, 0.25, 0.8047], ["Ca", "8d", 0.0892, 0.1101, 0.945], ["Ca", "8d", 0.1135, 0.6105, 0.6698], ["Ca", "8d", 0.1847, 0.119, 0.5457], ["Ge", "4c", 0.3929, 0.25, 0.4235], ["Ge", "8d", 0.1317, 0.5251, 0.2875], ["H", "4c", 0.0234, 0.25, 0.4597], ["H", "4c", 0.1334, 0.25, 0.748], ["H", "4c", 0.2479, 0.25, 0.0408]], "relaxed_in": "r²SCAN", "starting_structure": "a calculated one from the Materials Project"}, "ground_state": {"method": "r²SCAN", "program": "dft", "energy_above_hull_meV_per_atom": 0, "magnetic_order": "none"}, "notes_on_the_results": {"notes": ["Where the asymmetry is near 1, Vzz's sign and axis say little.", "The remaining notes are on the crystal's structure and ground state.", "At its size, the gap in r²SCAN is typically 20 to 40% too narrow, by our tests, and can be under half the real one."]}, "run_times": {"this_property": ["r²SCAN single point with electric field gradients (56 atoms, 36 k-points): 42 s on 16 vCPUs (Intel Xeon)."]}}